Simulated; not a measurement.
{"formula": "YSc2PuO8", "space_group": "Cmmm", "property": "effective masses", "method": {"name": "r²SCAN without spin–orbit coupling or phonons, as the bare bands' conductivity masses, averaged over each edge's carriers at 300 K", "program": "The DFT code and BoltzTraP2 26.3.1", "known_error": "We have no test on magnets or on bands as narrow as its electrons', whose masses depend strongly on the functional, and whose real carriers often hop as small polarons."}, "notes": ["A carrier's mass is the harmonic mean over directions.", "The distance to the next band is the least at one k-point, among the states within 0.1 eV of the edge.", "The masses are averaged over magnetic domains.", "The moments are held in their order, which a real crystal may have lost at 300 K. Another order, even of nearly the same energy, can halve or double a heavy mass.", "In reality an actinide's 5f bands are much changed by spin–orbit coupling and by correlation, which are left out, so the figures for any edge that is made of them are only a rough guide.", "The remaining notes are on the crystal's structure and ground state.", "A partly filled 5f shell has several states in r²SCAN, and a calculation can end in one that is up to 0.1 eV per atom above the lowest, with another gap and another ranking of the magnetic orders.", "r²SCAN puts the filled 5f levels of plutonium too high and the empty ones too low, so the real gap may be much wider than r²SCAN's, as it was by 1.5 to 2 eV in our tests of three dioxides.", "With spin–orbit coupling a gap in r²SCAN is usually too narrow, so it needn't be nearer the real one than the gap without.", "r²SCAN can choose the wrong magnetic order, or give one to a crystal that really has none."], "caution": "The crystal's structure or ground state is in some doubt; see the notes after the results.", "values": {"electron_mass_mₑ": 15, "electron_masses_by_direction_mₑ": {"along c": 7.3, "along a": 28, "along b": 32}, "electron_density_of_states_mass_mₑ": 9.7, "effective_density_of_conduction_states_at_300_K_per_cm3": 7.6e+20, "distance_to_the_next_conduction_band_of_its_spin_eV": 0.01, "hole_mass_mₑ": 1.4, "hole_masses_by_direction_mₑ": {"along b": 0.57, "along c": 2.9, "along a": 21}, "hole_density_of_states_mass_mₑ": 5.9, "effective_density_of_valence_states_at_300_K_per_cm3": 3.6e+20, "distance_to_the_next_valence_band_of_its_spin_eV": 0.03}, "structure": {"cell": {"a": 6.874, "b": 6.875, "c": 6.722}, "sites": [["Y", "2a", 0, 0, 0], ["Sc", "4l", 0, 0.5, 0.2328], ["Pu", "2d", 0, 0, 0.5], ["O", "4i", 0, 0.317, 0], ["O", "4j", 0, 0.2865, 0.5], ["O", "8o", 0.1949, 0, 0.2754]], "relaxed_in": "r²SCAN", "starting_structure": "a calculated one from the Alexandria database"}, "ground_state": {"method": "r²SCAN", "program": "dft", "energy_above_hull_meV_per_atom": 117, "magnetic_order": "antiferromagnetic"}, "notes_on_the_results": {"notes": ["The magnetic cell is twice as large as the crystal's primitive cell. That folds the bands, so the next band can be the same one, brought from another wavevector.", "The remaining notes are on the crystal's structure and ground state.", "The ground state's moments on plutonium are the spins alone, without the orbital moments that spin–orbit coupling brings. The real moments on plutonium, and their order, may be quite different, or they may vanish."]}, "run_times": {"this_property": ["r²SCAN single point with band energies, 7 runs (24 atoms, 128 k-points, spin-polarised): from 18 s (bands at 57 k-points) to 2.6 min (bands at 263 k-points) on 16 vCPUs, summing to 10 min.", "BoltzTraP2, band interpolation and Boltzmann transport (24 atoms, 22 bands, 588 irreducible k-points): 32 s on 4 vCPUs (Intel Xeon).", "Together these used 2.8 vCPU-hours."]}}